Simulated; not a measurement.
{"formula": "CuGaCr4S8", "space_group": "F-43m", "property": "effective masses", "method": {"name": "r²SCAN without spin–orbit coupling or phonons, as the bare bands' conductivity masses, averaged over each edge's carriers at 300 K", "program": "The DFT code and BoltzTraP2 26.3.1", "known_error": "We have no test on magnets, whose masses depend strongly on the functional."}, "notes": ["The distance to the next band is the least at one k-point, among the states within 0.1 eV of the edge.", "The masses are averaged over magnetic domains.", "The moments are held in their order, which a real crystal may have lost at 300 K. Another order, even of nearly the same energy, can halve or double a heavy mass.", "The remaining notes are on the crystal's structure and ground state.", "r²SCAN can choose the wrong magnetic order, or give one to a crystal that really has none."], "caution": "Some of these results are doubtful; see the notes after them.", "values": {"electron_mass_mₑ": 0.49, "electron_density_of_states_mass_mₑ": 0.46, "effective_density_of_conduction_states_at_300_K_per_cm3": 8e+18, "distance_to_the_next_conduction_band_of_its_spin_eV": 0.59, "hole_mass_mₑ": 2.6, "hole_density_of_states_mass_mₑ": 5.2, "effective_density_of_valence_states_at_300_K_per_cm3": 3e+20, "distance_to_the_next_valence_band_of_its_spin_eV": 0.0}, "structure": {"cell": {"a": 9.942}, "sites": [["Cu", "4a", 0, 0, 0], ["Ga", "4c", 0.25, 0.25, 0.25], ["Cr", "16e", 0.6283, 0.6283, 0.6283], ["S", "16e", 0.3831, 0.3831, 0.3831], ["S", "16e", 0.8669, 0.8669, 0.8669]], "relaxed_in": "r²SCAN", "starting_structure": "a calculated one from the Materials Project"}, "ground_state": {"method": "r²SCAN", "program": "dft", "energy_above_hull_meV_per_atom": 0, "magnetic_order": "antiferromagnetic"}, "notes_on_the_results": {"notes": ["The gap of these bands, 0.96 eV, is well under HSE06's, 1.63, but HSE06 can overstate the gaps of such compounds, so either may be the nearer.", "The magnetic cell is twice as large as the crystal's primitive cell. That folds the bands, so the next band can be the same one, brought from another wavevector.", "The remaining notes are on the crystal's structure and ground state.", "Without a U, the gap in r²SCAN of a compound with moments on an open d shell can be several times too narrow."]}, "run_times": {"this_property": ["r²SCAN single point with band energies, 7 runs (28 atoms, 108 k-points, spin-polarised): from 28 s (bands at 1 k-point) to 4.2 min (bands at 320 k-points) on 16 vCPUs (AMD EPYC), summing to 14 min.", "BoltzTraP2, band interpolation and Boltzmann transport (28 atoms, 14 bands, 268 irreducible k-points): 9 s on 4 vCPUs (AMD EPYC).", "Together these used 3.8 vCPU-hours."]}}